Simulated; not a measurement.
{"formula": "Ba2MgIn4Sn3", "space_group": "P-4m2", "property": "optical response and colour of a metal", "method": {"name": "r²SCAN", "program": "dft", "known_error": "In our tests on 21 metals, its reflectance near 633 nm missed the measured one by 4 percentage points in the median, but by 19 to 28 in copper, TiN and AuAl₂, and in an earlier test by 38 in VN."}, "notes": ["The spectrum is that of independent particles, without local fields or spin–orbit coupling. The free electrons' damping isn't calculated, but taken as 0.1 eV. The transitions between bands are smeared by 0.1 eV, and their lifetimes, which would smooth peaks and dips, are left out.", "A reflectance is a flat surface's at normal incidence, and the colour is that of its mirror reflection in daylight. They and ε are means over polarisations. The film is free-standing and has that mean ε, and the sunlight is AM1.5G. The sphere is far smaller than the wavelength, and a value for a range is a mean over photon energy. The dip is the lowest clear local minimum from 390 to 750 nm, and its place is only rough.", "The lowest plasmon is taken as the first energy at which ε₁ rises through zero with an ε₂ under 2, or under 5 if that zero is sharp. The strongest peak of energy loss can lie far higher. Over 8 eV ε₁ often grazes zero, so the plasmon can be many eV wide, and another zero could have counted. Its energy hasn't been tested against measurement.", "The remaining notes are on the crystal's structure and ground state.", "r²SCAN puts grey tin, the reference for Sn, about 0.1 eV per atom too far below white tin, the metal (against the real difference in Mehl et al., arXiv:2010.07168). So a metal's formation energy can be about 0.1 eV too high for each Sn atom, as our fit to measured intermetallics also finds, with a wide scatter. That changes its energy above the hull only where elemental Sn is a competing phase."], "values": {"unscreened_plasma_energy_of_free_electrons_eV": 4.04, "least_unscreened_plasma_energy_over_polarisations_eV": 1.23, "polarisation_of_plasmon_and_onset": "across c", "lowest_plasmon_eV": 10.75, "interband_onset_eV": null, "reflectance_percent": {"450 nm": 61, "550 nm": 58, "633 nm": 60, "650 nm": 60}, "permittivity_at_633_nm": {"ε1": -2.9, "ε2": 23}, "dip_in_reflectance": {"wavelength_nm": 520, "reflectance_percent": 58}, "interband_ε2": {"0.5 eV": 40, "0.75 eV": 34, "1 eV": 32, "1.25 eV": 33, "1.5 eV": 30, "2 eV": 23, "3 eV": 15, "5 eV": 4.4}, "plasmonic_quality_−ε1/ε2_at_633_nm": 0.12, "colour_CIELAB": {"L*": 81, "a*": 2, "b*": -2, "C*": 2}, "sunlight_absorbed_by_an_opaque_piece_percent": 38, "daylight_through_a_10_nm_film_percent": 20, "width_of_hyperbolic_range_eV": 0.12, "absorption_of_a_small_sphere_in_water_um2_per_um3": {"400 to 700 nm": 14, "700 to 1350 nm": 4.3}, "mean_interband_ε2_from_800_to_2500_nm": 33}, "structure": {"cell": {"a": 5.192, "c": 11.564}, "sites": [["Ba", "2g", 0, 0.5, 0.2469], ["Mg", "1a", 0, 0, 0], ["In", "1c", 0.5, 0.5, 0.5], ["In", "1d", 0, 0, 0.5], ["In", "2g", 0, 0.5, 0.8746], ["Sn", "1b", 0.5, 0.5, 0], ["Sn", "2g", 0, 0.5, 0.6268]], "relaxed_in": "r²SCAN", "starting_structure": "a calculated one from the Alexandria database"}, "ground_state": {"method": "r²SCAN", "program": "dft", "energy_above_hull_meV_per_atom": 78, "magnetic_order": "none"}, "notes_on_the_results": {"notes": ["The free electrons' plasma energy is 4.04 eV (4.9 across c and 1.2 along c). The plasmon is given for light polarised across c, where the crystal conducts best. With the transitions between bands, the lowest plasmon lies at 10.75 eV, where that polarisation's ε₁ rises through zero and ε₂, with the free electrons' part, is 0.25.", "For light polarised across c, the ε₂ of the transitions between bands is already over 1 at 0.3 eV, the lowest energy that is looked at, so no onset is given. A clear window, in which it stays under 1 just above the plasmon, is looked for only where the plasmon lies under 5 eV.", "At 633 nm, by axis, ε is −6.6 + 21i across c and 4.5 + 28i along c. Depending on the polarisation, it reflects 61% across c and 57% along c, a contrast of 5 points by the unrounded values.", "The absorption of a small sphere of it in water has no strong, clear peak between 0.5 and 5 eV, but rises to 112 μm² per μm³ by 5 eV. The sphere's plasmon needs ε₁ near −3.5 and a small ε₂.", "From 0.3 eV, the lowest energy that is looked at, to 0.42 eV the crystal is hyperbolic: ε₁ is negative for one polarisation and positive for another, and in both larger in size than ε₂. The loss matters least at 0.30 eV, where ε is −175 + 137i across c and 43 + 29i along c. Its upper end is set by the positive ε₁, and just beyond it ε is 35 + 36i along c."]}, "run_times": {"this_property": ["r²SCAN single point with independent-particle optics (10 atoms, 196 k-points, 98-point k-mesh for the optics, 158 bands, k·p interpolation between the k-points): 1.8 min on 4 vCPUs (AMD EPYC)."]}}